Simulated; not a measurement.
{"formula": "YCo3Al2", "space_group": "P6/mmm", "property": "magnetic ground state among collinear orders", "method": {"name": "r²SCAN", "program": "dft", "known_error": "On metals of V to Ni other than oxides and halides in our tests, it told rightly whether a magnet has a net moment or is an antiferromagnet in 82 of 96, made strong magnets' net moments 14% too large on average, and gave moments to 13 of 22 that have no magnetic order. Its competing phases and elements may have used any of our builds. Put on one zero, their energies agreed within 0.13 meV per atom in nine of ten, but about one magnetic run in fifty ended in another state."}, "notes": ["The moments are spins alone, and a site's is that within a sphere whose radius is about 0.4 of its atom's shortest bond.", "A label such as Y1 counts that element's sites, in the structure's order.", "r²SCAN puts the magnetic metals Cr, Fe and Co too low in energy beside many of their compounds, so one that has been made can seem unstable, most of all where that element is among its competing phases.", "Plain r²SCAN's moments in the antiferromagnetic metals that we tested were about right where the measured ones are large, but 1 to 2 μB too high where those are about 2 μB or less. Plain r²SCAN also gives moments, small or large, to many metals that have no magnetic order."], "caution": "Some of these results are doubtful; see the notes after them.", "values": {"magnetic_order": "antiferromagnetic", "kind_of_order_is_decided_in_this_method": true, "net_moment_μB_per_formula_unit": 0.0, "site_moments_μB": {"Y1": [0.16, -0.16], "Co1": [1.81, -1.81], "Co2": [1.17, -1.17]}, "list_of_orders": [{"order": "the ground state's order (spins opposed in none of the Co1–Co2 pairs at 2.40 Å, none of the Co2–Co2 pairs at 2.85 Å, all of the Co1–Co1 pairs at 3.99 Å and none at 4.40 Å)", "energy_meV_per_magnetic_atom": -13.3}, {"order": "parallel spins", "energy_meV_per_magnetic_atom": 0}, {"order": "spins opposed in 1/3 of the Co1–Co2 pairs at 2.40 Å, 2/3 of the Co2–Co2 pairs at 2.85 Å, all of the Co1–Co1 pairs at 3.99 Å and 2/3 at 4.40 Å", "energy_meV_per_magnetic_atom": 37}]}, "structure": {"cell": {"a": 8.797, "c": 3.998}, "sites": [["Y", "1a", 0, 0, 0], ["Y", "2d", "1/3", "2/3", 0.5], ["Co", "3f", 0.5, 0, 0], ["Co", "6l", 0.1861, 0.3722, 0], ["Al", "6k", 0.3089, 0, 0.5]], "relaxed_in": "r²SCAN", "starting_structure": "a guess, made by putting other elements into another crystal's structure, and relaxing or resizing it with learned potentials"}, "ground_state": {"method": "r²SCAN", "program": "dft", "energy_above_hull_meV_per_atom": 50}, "notes_on_the_results": {"notes": ["By their coarse meshes of k-points, the list's energies can be several meV off.", "Spins are parallel out to 3.89 Å, and opposed in all of the Co1–Co1 pairs at 4.00 Å and in all of the Co2–Co2 pairs at 4.00 Å. The spins form alternating (001) layers, 4.0 Å apart.", "This is the lowest state found from 40 collinear starts. The list's distances and energies, per Co, are from rougher runs with fewer k-points, on the structure relaxed from parallel spins. With the two compared states relaxed and with the full k-points, this state lies 12.5 meV per Co below parallel spins. The list leaves out further states, from +37 up."]}}